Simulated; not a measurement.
{"formula": "AlAsS4", "space_group": "P-42c", "property": "relaxed structure and formation energy", "method": {"name": "r²SCAN+rVV10", "program": "dft", "known_error": "On crystals of molecules or chains in our tests, it missed measured formation enthalpies by 0.07 eV per atom and volumes by 3% on average. Its competing phases and elements may have used any of our builds. Put on one zero, their energies agreed within 0.13 meV per atom in nine of ten, but about one magnetic run in fifty ended in another state."}, "notes": ["A learned potential took the relaxation's first steps, and DFT finished it. No distortion of lower symmetry was looked for, except any that an order of spins or orbitals brings, so the crystal may be unstable against one.", "The hull is built from a list of measured and predicted phases of these elements, in the same method. Most of those were relaxed by a learned potential and then loosely by DFT, which in a few left the potential's cell as it was.", "Through its 4 S, Al shares edges with 2 As. Through its 4 S, As shares edges with 2 Al.", "The formation energy is relative to fcc Al, grey As and orthorhombic S₈.", "The gap in r²SCAN+rVV10 is typically 20 to 30% too narrow, by our tests."], "structure": {"cell": {"a": 5.874, "c": 8.735}, "sites": [["Al", "2a", 0, 0, 0.25], ["As", "2b", 0.5, 0, 0.25], ["S", "8n", 0.205, 0.2611, 0.6166]], "relaxed_in": "r²SCAN+rVV10", "before_relaxation": {"source": "a guess, made by putting other elements into another crystal's structure, and relaxing or resizing it with learned potentials", "space_group": "P-42c", "cell": {"a": 5.876, "c": 9.58}, "sites": [["Al", "2a", 0, 0, 0.25], ["As", "2b", 0.5, 0, 0.25], ["S", "8n", 0.2005, 0.2616, 0.6258]]}}, "values": {"formation_energy_eV_per_atom": -0.51, "energy_above_hull_meV_per_atom": 87, "cohesive_energy_eV_per_atom": 3.69, "band_gap_eV": 2.26, "gap_is_direct": false, "least_direct_gap_eV": 2.41, "density_g_per_cm3": 2.54, "volume_Å3_per_atom": 25.11, "magnetic_order": "none", "dimensions_of_bonding": 1, "is_polar": false, "nearest_neighbours_Å": {"As–S": 2.19, "Al–S": 2.27}, "neighbours": {"Al": "4 S at 2.27 Å [AlS₄ tetrahedron, angles 95 to 118°]", "As": "4 S at 2.19 Å [AsS₄ tetrahedron, angles 100 to 116°]", "S": "1 As at 2.19 Å and 1 Al at 2.27 Å (As–S–Al 82°)"}, "lowest_mixture_of_other_formulas": [{"formula": "Al2S3", "space_group": "I4_1/amd", "share_of_atoms": 0.417, "formation_energy_eV_per_atom": -1.26, "structure_is_from": "the Materials Project"}, {"formula": "As2S3", "space_group": "P2_1/c", "share_of_atoms": 0.417, "formation_energy_eV_per_atom": -0.172, "structure_is_from": "the Materials Project"}, {"formula": "S", "share_of_atoms": 0.167}], "energy_above_that_mixture_meV_per_atom": 87}, "notes_on_the_results": {"notes": ["The strongest bonds, judged by their lengths, form chains, and the shortest contact between those is S–S at 3.43 Å.", "Another structure of this formula, one built by analogy with a form of AlPS₄, in space group I222, lies 14 meV per atom above the crystal.", "No moments survive from a start with parallel spins.", "The band gap is indirect, from M to Γ. The least direct gap lies at Γ."]}, "run_times": {"relaxation_and_ground_state": ["The learned potential PET-MAD, first guess at the structure, which DFT may not use (12 atoms): 10 s on 4 vCPUs (Intel Xeon).", "r²SCAN+rVV10 single point (12 atoms, 36 k-points, spin-polarised): 19 s on 4 vCPUs (Intel Xeon).", "r²SCAN+rVV10 relaxation (12 atoms, 36 k-points, 8 steps): 20 s on 4 vCPUs (AMD EPYC).", "r²SCAN+rVV10 relaxation (12 atoms, 150 k-points, 2 steps): 11 s on 16 vCPUs (AMD EPYC).", "r²SCAN+rVV10 single point with band energies (12 atoms, 36 k-points, bands at 65 k-points): 9 s on 16 vCPUs (AMD EPYC).", "r²SCAN+rVV10 single point with band energies (12 atoms, 36 k-points, bands at 22 k-points): 12 s on 4 vCPUs (AMD EPYC).", "Together these used 9.4 vCPU-minutes."]}}